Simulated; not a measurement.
{"formula": "Sr2CaAu4Zn3", "space_group": "P-4m2", "property": "Bader charges", "method": {"name": "r²SCAN, with Bader's analysis of the density", "program": "our DFT code", "known_error": "In our tests on over 100 crystals, our DFT code's and VASP's mean charges of an element differed by 0.01 e in the median, and by about 0.3 e at most, in perchlorates, where our DFT code's match a calculation with all the electrons."}, "notes": ["Sites are numbered by element in the order of the structure's list, and are given only where an element's atoms differ by 0.05 e or more.", "A Bader charge is not an oxidation state: in a salt it's usually smaller, and in an alloy it also counts how the atoms share the space.", "Our own script averages the atoms' charges, and gives any maximum of the density on a bond between two like atoms of a non-metal or metalloid to those atoms.", "Electrons between the atoms, as in an electride, count as an atom's unless the density has a maximum there.", "The values leave out spin–orbit coupling."], "values": {"mean_charges_e": {"Sr": 1.44, "Ca": 1.34, "Au": -1.13, "Zn": 0.1}, "charges_of_unlike_sites_e": {"Au1": -0.83, "Au2": -0.84, "Au3": -1.43, "Zn1": -0.17, "Zn2": 0.24}, "mean_basin_volumes_Å3": {"Sr": 20.0, "Ca": 14.3, "Au": 30.5, "Zn": 18.3}}, "structure": {"cell": {"a": 4.483, "c": 11.517}, "sites": [["Sr", "2g", 0, 0.5, 0.2773], ["Ca", "1a", 0, 0, 0], ["Au", "1c", 0.5, 0.5, 0.5], ["Au", "1d", 0, 0, 0.5], ["Au", "2g", 0, 0.5, 0.84], ["Zn", "1b", 0.5, 0.5, 0], ["Zn", "2g", 0, 0.5, 0.6171]], "relaxed_in": "r²SCAN", "starting_structure": "a calculated one from the Alexandria database"}, "ground_state": {"method": "r²SCAN", "program": "our DFT code", "energy_above_hull_meV_per_atom": 71, "magnetic_order": "none"}, "run_times": {"this_property": ["Our DFT code, r²SCAN single point with Bader charges (10 atoms, 384 k-points): 53 s on 4 vCPUs (Intel Xeon)."]}}